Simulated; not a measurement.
{"formula": "CoTeO3", "space_group": "Pnma", "property": "magnetic ordering temperature, exchange couplings and magnons", "method": {"name": "r²SCAN+U (U = 2.3 eV on Co) fit to collinear orders' energies, with a classical Monte Carlo", "program": "The DFT code and UppASD 6.0.2", "known_error": "On oxides and fluorides with a U it was mostly too low, and came within a quarter of the measured ordering temperature for 7 of 9 in our first test but only 1 of 11 in a second, where it gave 0.1 to 2 times the measured one, and it was far too high for a ferromagnetic iodide."}, "notes": ["These values belong to the calculated collinear order, which may well not be the real one, and another order would have others.", "The couplings are from the energies of collinear orders, with the relaxed crystal held. 20 runs were made, in cells of up to 40 atoms. The k-meshes have 18 to 36 points.", "The magnons are from linear spin-wave theory without anisotropy.", "The Curie–Weiss temperature is much rougher than an ordering temperature, and can have the wrong sign where couplings compete.", "A coupling's neighbours are the number of such pairs that an atom of its first site has, on average.", "With the same couplings, quantum spins S would have mean-field and Curie–Weiss temperatures (S + 1)/S times as large as these classical ones.", "With a U the couplings and magnons may still be too strong. Classical spins order too low, which can hide that in the temperature.", "The values leave out spin–orbit coupling.", "The remaining notes are on the crystal's structure and ground state.", "In our tests on oxides, the gap in r²SCAN with a U missed measured ones by 0.5 eV on average, and was about as often too wide as too narrow.", "r²SCAN+U can choose the wrong magnetic order, or give one to a crystal that really has none."], "values": {"neel_temperature_K": 28, "mean_field_temperature_K": 44, "curie_weiss_temperature_K": -44, "model_keeps_the_order": true, "magnon_bandwidth_meV": 8.0, "fastest_magnon_speed_km_per_s": 3.3, "slowest_magnon_speed_km_per_s": 1.3, "mean_spins_with_what_they_induce_μB": {"Co": 3.0}, "chief_couplings": [{"pair": "Co–Co", "distance_Å": 3.77, "neighbours": 2, "spins": "opposed", "J_meV": -0.39}, {"pair": "Co–Co", "distance_Å": 4.03, "neighbours": 4, "spins": "opposed", "J_meV": -2.63}, {"pair": "Co–Co", "distance_Å": 5.35, "neighbours": 2, "spins": "parallel", "J_meV": 0.06}, {"pair": "Co–Co", "distance_Å": 5.52, "neighbours": 4, "spins": "parallel", "J_meV": -0.07}, {"pair": "Co–Co", "distance_Å": 5.52, "neighbours": 4, "spins": "parallel", "J_meV": 0.02}, {"pair": "Co–Co", "distance_Å": 6.55, "neighbours": 4, "spins": "opposed", "J_meV": -0.11}, {"pair": "Co–Co", "distance_Å": 7.11, "neighbours": 4, "spins": "opposed", "J_meV": 0.07}, {"pair": "Co–Co", "distance_Å": 7.54, "neighbours": 2, "spins": "parallel", "J_meV": 0.03}]}, "structure": {"cell": {"a": 6.026, "b": 7.54, "c": 5.352}, "sites": [["Co", "4a", 0, 0, 0], ["Te", "4c", 0.0099, 0.25, 0.4867], ["O", "4c", 0.4488, 0.25, 0.6635], ["O", "8d", 0.1837, 0.565, 0.6331]], "relaxed_in": "r²SCAN+U (U = 2.3 eV on Co)", "starting_structure": "a calculated one from the Materials Project"}, "measured": ["The measured Néel temperature is 78 K, from the magnetic susceptibility (quoted by Iasir et al., arXiv:1910.09923, 2019)."], "ground_state": {"method": "r²SCAN+U", "program": "dft", "energy_above_hull_meV_per_atom": 41, "magnetic_order": "antiferromagnetic"}, "notes_on_the_results": {"notes": ["They are fitted to E = −Σ J e·e over pairs of unit vectors, so a positive J favours parallel spins. There are 9 couplings, out to 7.5 Å, which take in those of longer bonds. Of the couplings, 1 is too small to tell from none, and taken as none. The fit misses the energies by 0.02 meV per spin, where those energies span 11 meV per spin.", "All of one atom's couplings add up to: Co +11.4 meV. In such a sum each counts as positive where it favours this order. In the model, parallel spins lie 11 meV per spin above this order, with the structure held.", "In the model this order is stable against every small turn, so no spiral, canting or other order lies lower."]}, "run_times": {"this_property": ["r²SCAN+U single point, 6 runs (spin-polarised): from 22 s (20 atoms, 36 k-points) to 68 s (40 atoms, 18 k-points) on 4 vCPUs (AMD EPYC), summing to 4.0 min.", "r²SCAN+U single point, 14 runs (40 atoms, spin-polarised): from 14 s (3×3×3 k-mesh) to 34 s (24 k-points) on 16 vCPUs (AMD EPYC), summing to 5.2 min.", "UppASD, classical Heisenberg Monte Carlo temperature scan with the model's ground state and spin waves (4 spins and 52 couplings per cell, supercells of some thousands of spins): 26 s on 16 vCPUs (AMD EPYC).", "Together these used 1.8 vCPU-hours."]}}